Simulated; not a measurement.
{"formula": "Ag4InBi", "space_group": "F-43m", "property": "relaxed structure and formation energy", "method": {"name": "r²SCAN", "program": "our DFT code", "known_error": "On alloys and other crystals with few anions or none in our tests, it missed measured formation enthalpies by 0.05 eV per atom and volumes by 1.5% on average. Its competing phases and elements may have used any of our builds. Put on one zero, their energies agreed within 0.13 meV per atom in nine of ten, but about one magnetic run in fifty ended in another state."}, "notes": ["A learned potential took the relaxation's first steps, and DFT finished it. No distortion of lower symmetry was looked for, except any that an order of spins or orbitals brings, so the crystal may be unstable against one.", "The hull is built from a list of measured and predicted phases of these elements, in the same method. Most of those were relaxed by a learned potential and then loosely by DFT, which in a few left the potential's cell as it was.", "In our tests the cohesive energies of 22 transition metals missed by 0.4 eV per atom on average, and a compound carries its elements' errors in proportion.", "Without spin–orbit coupling, which lowers free atoms of Tl, Pb, Bi and Po, the cohesive energy is too high.", "The states at the Fermi level are averaged over about 0.1 eV.", "The formation energy is relative to fcc Ag, tetragonal In and rhombohedral Bi.", "Our list of phases has no other structure of this formula, so none was compared."], "structure": {"cell": {"a": 7.941}, "sites": [["Ag", "16e", 0.6252, 0.6252, 0.6252], ["In", "4a", 0, 0, 0], ["Bi", "4c", 0.25, 0.25, 0.25]], "relaxed_in": "r²SCAN", "before_relaxation": {"source": "a calculated one from the Alexandria database", "space_group": "F-43m", "cell": {"a": 8.037}, "sites": [["Ag", "16e", 0.6252, 0.6252, 0.6252], ["In", "4a", 0, 0, 0], ["Bi", "4c", 0.25, 0.25, 0.25]]}}, "values": {"formation_energy_eV_per_atom": 0.057, "energy_above_hull_meV_per_atom": 95, "cohesive_energy_eV_per_atom": 2.64, "band_gap_eV": 0.0, "states_at_fermi_level_per_eV_per_atom": 0.29, "unenhanced_sommerfeld_coefficient_mJ_per_K2_per_mol_of_atoms": 0.69, "density_g_per_cm3": 10.02, "volume_Å3_per_atom": 20.87, "magnetic_order": "none", "formation_energy_with_spin_orbit_eV_per_atom": 0.068, "band_gap_with_spin_orbit_eV": 0.0, "states_at_fermi_level_with_spin_orbit_per_eV_per_atom": 0.25, "dimensions_of_bonding": 3, "is_polar": false, "nearest_neighbours_Å": {"Ag–Ag": 2.8, "Ag–Bi": 3.29, "Ag–In": 3.29}, "neighbours": {"Ag": "6 Ag (3 at 2.80 and 3 at 2.81 Å), 3 In at 3.29 Å and 3 Bi at 3.29 Å [icosahedron]", "In": "12 Ag at 3.29 Å and 4 Bi at 3.44 Å", "Bi": "12 Ag at 3.29 Å and 4 In at 3.44 Å"}, "lowest_mixture_of_other_formulas": [{"formula": "Ag5In", "space_group": "C2/m", "share_of_atoms": 0.5, "formation_energy_eV_per_atom": -0.04, "structure_is_from": "Alexandria"}, {"formula": "Ag3In", "space_group": "Pmmn", "share_of_atoms": 0.333, "formation_energy_eV_per_atom": -0.054, "structure_is_by_analogy": true}, {"formula": "Bi", "share_of_atoms": 0.167}], "energy_above_that_mixture_meV_per_atom": 95}, "notes_on_the_results": {"notes": ["The values with spin–orbit coupling rest on a further run, with no atom moved. All the others leave it out. In our tests on six compounds, our DFT code and VASP differed by 0.01 eV per atom on average in the coupling's effect on the formation energy. The coupling's change in the states at the Fermi level is only rough, above all near a band's edge, since its tetrahedra aren't corrected for the bands' curvature.", "Spin–orbit coupling's change in the crystal's energy is from a second pair of runs, with it and without it, on a k-mesh about twice as fine as usual for those. On the usual one, the run without it missed the ground state's energy by 21 meV per atom, and on the finer one by 4. The coupling's change in the formation energy differs by 7 meV per atom between the two meshes, and no finer one was tried. Its other changes are from the first pair.", "No lower state came from starting with parallel spins.", "Its electrons could fill whole bands, but these overlap the next by at least 0.77 eV."]}, "run_times": {"relaxation_and_ground_state": ["The learned potential PET-MAD, first guess at the structure, which DFT may not use (6 atoms): 10 s on 4 vCPUs (Intel Xeon).", "Our DFT code, r²SCAN single point, 5 runs (6 atoms): from 7 s (4×4×4 k-mesh, spin-polarised) to 10 s (9×9×9 k-mesh) on 4 vCPUs, summing to 39 s.", "Our DFT code, r²SCAN relaxation, 2 runs (6 atoms): 10 s (5×5×5 k-mesh, 4 steps) and 10 s (7×7×7 k-mesh, 5 steps) on 4 vCPUs.", "Our DFT code, r²SCAN single point with band energies (6 atoms, 7×7×7 k-mesh, bands at 72 k-points): 12 s on 4 vCPUs (Intel Xeon).", "Our DFT code, r²SCAN single point with density of states (6 atoms, 5×5×5 k-mesh, 10×10×10 k-mesh for the density of states): 10 s on 4 vCPUs (AMD EPYC).", "Our DFT code, r²SCAN+SOC single point with density of states (6 atoms, 5×5×5 k-mesh, 10×10×10 k-mesh for the density of states): 21 s on 16 vCPUs (AMD EPYC).", "Our DFT code, r²SCAN+SOC single point with density of states (6 atoms, 10×10×10 k-mesh): 2.9 min on 4 vCPUs (Intel Xeon).", "Our DFT code, r²SCAN single point with density of states (6 atoms, 10×10×10 k-mesh): 20 s on 4 vCPUs (Intel Xeon).", "Together these used 24 vCPU-minutes."]}}